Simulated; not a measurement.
{"material": "amorphous Ge₃₄Sb₃₁Te₃₅", "family": "selector and phase-change alloys", "design": {"base": "Sb", "second": "Te", "second_percent": 35, "third": "Ge", "third_percent": 34, "fourth": null, "fourth_percent": 0}, "nominal_atomic_percent": {"Ge": 34.0, "Sb": 31.0, "Te": 35.0}, "method": "One cell of this glass, which learned potentials quenched from the melt and DFT then relaxed. One cell's values scatter about the glass's. The melts were cooled under a load, which was chosen to bring six trial glasses near their measured densities. So fast a quench leaves more disorder than a real glass has, and the composition may really crystallise or unmix. The cells were relaxed in r²SCAN+rVV10 at one k-point, without spin, first by VASP and then more tightly by our DFT code, which moved this cell's atoms by up to 0.29 Å. The density, the neighbours, the spectrum and HSE06's levels are our DFT code's, of the cells as it left them. The moduli, the formation energy and any dielectric constant are VASP's, of the cells as VASP had left them. A cell counts as relaxed if no force is over 0.15 eV/Å. A learned potential proposes how the ions follow a strain or a field, and directions in which it slides are pinned. That can leave one cell's modulus a fifth too high. The moduli are Voigt's averages, an upper bound. Neighbours are counted within 0.4 Å of the sum of their covalent radii but not across four-membered rings, and their means are over the atoms. The mean bond length averages each kind of bond's median. The formation energy is from the elements' crystals and molecules, whose runs had their own cutoff and k-meshes, with no correction. The electrons' responses are plain r²SCAN's. The spectrum is our DFT code's, of independent electrons on a 2×2×2 mesh, with the empty bands raised by HSE06's shift. Tauc's line is fitted where α is 100,000 to 400,000 per cm. The index is at 1550 nm, from that spectrum alone. The index leaves out the defects' absorption, below the Tauc gap or under 0.25 eV in r²SCAN. A nearly gapless cell's index can be a fifth from the others'. The gap between a cell's HSE06 levels is left out where its gap at Γ in r²SCAN+rVV10 is under 0.25 eV, as such a cell may have a lower state with spin.", "check_against_measurements": {"summary": "Against measurements on chalcogenide films and glasses, this method's mean error, and its root-mean-square error in a change, were: density 3% low and 4% (32 cases, and 1 with no value); Young's modulus 14% low and 20% (32 cases); index 7% high and 11% (18 cases); dielectric constant κ 4% high and 24% (8 cases, and 2 with no value); Tauc gap 22% low and 29% (27 cases). Over amorphous materials of all sorts, they were 1% high and 2% for 50 bond lengths, and 1% high and 13% for 53 coordination numbers. Between like materials the Tauc gap did no better than predicting no change. There were too few cases to judge dielectric constant κ. No formation energy or thermal conductivity was compared. The check didn't have our DFT code's relaxation, spectra and levels, so the errors with those are untested.", "properties": {"density": {"bar": "met", "least_change_taken_as_resolved": "10%"}, "Young's modulus": {"bar": "missed, with an error in a change of 20%, against a bar of 13% and 44% for predicting no change", "least_change_taken_as_resolved": "22%"}, "refractive index": {"bar": "missed, with an error in a change of 11%, against a bar of 3.5% and 22% for predicting no change", "least_change_taken_as_resolved": "13%"}, "mean bond length": {"bar": "missed, with an error in a change of 2.7% among films, against a bar of 2% and 22% for predicting no change", "least_change_taken_as_resolved": "4%"}, "mean coordination number": {"bar": "missed, with an error in a change of 13% (15% among films), against a bar of 10% and 69% for predicting no change", "least_change_taken_as_resolved": "17%"}}, "failed": {"Tauc gap, between like materials": "an error in a change of 29%, against a bar of 9% and 24% for predicting no change"}}, "atoms_in_the_cell": {"Ge": 35, "Sb": 32, "Te": 36}, "density_g_per_cm3": 5.556, "youngs_modulus_gpa": null, "mean_coordination": 3.01, "mean_bond_length_angstrom": 2.708, "formation_energy_ev_per_atom": 0.093, "refractive_index": 4.627, "tauc_gap_ev": 0.449, "bulk_modulus_gpa": null, "shear_modulus_gpa": null, "hse06_gap_between_levels_at_gamma_ev": null, "failures": ["It gave no response to a field. As VASP had left it, its gap in r²SCAN is under 0.25 eV, which is too narrow for a finite field."], "structure_from_the_learned_potential": {"cubic_cell_side_angstrom": 14.775, "positions_angstrom": {"Ge": [[5.678, 4.483, 9.392], [6.557, 3.764, 0.706], [0.395, 13.977, 8.887], [6.495, 6.505, 3.009], [13.618, 13.319, 0.058], [11.811, 4.369, 12.235], [2.537, 7.683, 3.533], [7.071, 11.995, 7.161], [2.903, 6.392, 9.437], [11.544, 4.63, 8.054], [13.813, 0.066, 1.987], [4.168, 6.356, 2.242], [14.099, 6.196, 4.752], [3.642, 6.797, 14.708], [3.54, 12.786, 1.197], [10.552, 11.685, 14.184], [9.938, 5.771, 12.961], [5.922, 3.089, 13.182], [7.372, 3.489, 7.68], [4.042, 11.712, 4.906], [11.502, 13.945, 13.711], [9.204, 9.56, 13.685], [5.044, 6.433, 6.131], [5.903, 4.162, 5.746], [13.643, 5.804, 11.569], [10.228, 6.555, 4.977], [1.87, 4.103, 4.717], [9.056, 2.688, 5.881], [13.959, 14.053, 4.299], [11.476, 3.157, 6.037], [13.207, 1.318, 5.608], [0.496, 13.087, 12.958], [11.979, 11.292, 11.248], [3.155, 10.076, 3.273], [2.617, 6.425, 5.623]], "Sb": [[6.121, 13.133, 10.914], [10.001, 13.638, 3.276], [4.826, 10.514, 7.187], [12.13, 2.897, 10.017], [13.636, 6.283, 7.825], [0.339, 0.44, 11.293], [10.282, 8.417, 2.85], [1.88, 13.504, 4.958], [6.275, 14.117, 14.647], [3.962, 3.744, 1.9], [11.817, 6.629, 1.233], [4.17, 1.122, 13.632], [9.041, 0.075, 6.03], [0.822, 4.035, 2.097], [2.743, 9.297, 14.18], [8.137, 5.985, 11.009], [0.576, 11.274, 8.753], [8.918, 0.502, 8.931], [2.493, 0.086, 7.49], [11.411, 1.242, 2.393], [6.396, 10.698, 12.494], [4.237, 8.974, 11.686], [1.993, 4.8, 13.957], [6.235, 14.277, 5.936], [5.717, 6.869, 12.997], [9.304, 4.97, 0.665], [12.195, 12.028, 4.285], [10.448, 1.555, 14.509], [4.116, 2.59, 4.518], [8.451, 12.453, 9.382], [4.308, 4.694, 11.832], [10.939, 12.454, 6.893]], "Te": [[11.976, 14.014, 11.167], [8.068, 7.566, 1.174], [11.96, 4.671, 3.872], [3.179, 1.147, 10.984], [12.742, 10.956, 0.726], [1.3, 1.254, 1.552], [0.508, 7.008, 13.156], [12.668, 7.683, 10.078], [0.012, 4.03, 10.023], [12.456, 8.108, 5.842], [3.396, 4.016, 8.102], [3.564, 12.416, 8.892], [14.618, 10.828, 11.863], [7.926, 4.305, 3.99], [12.87, 0.076, 7.897], [8.151, 3.163, 11.736], [8.149, 14.264, 12.572], [1.277, 11.48, 2.124], [6.079, 12.653, 3.588], [6.435, 8.296, 4.916], [12.443, 10.684, 8.59], [6.212, 1.176, 8.751], [8.797, 12.041, 1.322], [8.506, 9.38, 11.094], [12.909, 2.908, 14.063], [5.477, 7.139, 8.642], [0.564, 2.596, 6.515], [0.169, 7.346, 2.436], [9.24, 5.877, 8.192], [0.672, 11.125, 5.856], [11.441, 7.978, 13.467], [8.911, 10.716, 5.82], [7.193, 1.354, 1.64], [4.83, 10.252, 1.162], [1.71, 7.948, 7.512], [3.031, 12.658, 13.307]]}}, "structure_relaxed_by_dft": {"cubic_cell_side_angstrom": 14.883, "positions_angstrom": {"Ge": [[5.744, 4.53, 9.372], [6.427, 3.883, 0.715], [0.409, 14.083, 8.932], [6.461, 6.459, 3.045], [13.763, 13.361, 0.069], [11.877, 4.456, 12.363], [2.509, 7.678, 3.554], [7.096, 12.063, 7.227], [2.979, 6.518, 9.455], [11.515, 4.665, 8.141], [13.96, 14.768, 2.073], [4.158, 6.544, 2.159], [14.202, 6.35, 4.894], [3.632, 6.974, 14.726], [3.522, 12.814, 1.309], [10.634, 11.795, 14.342], [10.049, 5.971, 12.976], [5.912, 3.275, 13.235], [7.399, 3.478, 7.664], [4.086, 11.7, 4.956], [11.658, 14.018, 13.816], [9.359, 9.599, 13.796], [5.12, 6.432, 6.085], [6.029, 4.166, 5.661], [13.734, 5.821, 11.592], [10.297, 6.56, 4.997], [1.969, 4.028, 4.868], [9.196, 2.715, 5.968], [14.081, 14.05, 4.437], [11.6, 3.169, 6.151], [13.359, 1.326, 5.641], [0.534, 13.145, 13.067], [12.087, 11.349, 11.387], [3.162, 10.067, 3.327], [2.672, 6.4, 5.643]], "Sb": [[6.231, 13.265, 11.013], [10.125, 13.719, 3.298], [4.877, 10.533, 7.247], [12.031, 2.934, 10.137], [13.576, 6.347, 7.929], [0.416, 0.39, 11.393], [10.303, 8.388, 2.868], [1.964, 13.469, 5.03], [6.177, 14.433, 14.669], [3.832, 3.944, 1.945], [11.762, 6.555, 1.201], [4.149, 1.348, 13.637], [9.084, 0.087, 6.116], [0.889, 3.889, 2.305], [2.754, 9.522, 14.219], [8.157, 6.068, 11.081], [0.606, 11.352, 8.799], [8.974, 0.475, 9.0], [2.552, 14.873, 7.497], [11.605, 1.162, 2.403], [6.586, 10.88, 12.628], [4.401, 9.203, 11.821], [2.195, 4.904, 13.764], [6.294, 14.32, 5.971], [5.818, 7.089, 13.173], [9.245, 5.185, 0.516], [12.274, 12.046, 4.257], [10.533, 1.432, 14.669], [4.215, 2.605, 4.448], [8.501, 12.557, 9.438], [4.446, 5.001, 11.843], [11.064, 12.524, 6.866]], "Te": [[12.064, 14.044, 11.273], [7.991, 7.699, 1.198], [12.12, 4.693, 3.991], [3.231, 0.909, 11.013], [12.804, 11.033, 0.788], [1.297, 1.167, 1.603], [0.714, 7.066, 12.851], [12.704, 7.761, 10.2], [14.708, 3.91, 10.068], [12.432, 8.161, 5.955], [3.35, 4.062, 8.297], [3.613, 12.444, 8.941], [14.738, 10.888, 11.959], [8.135, 4.156, 4.007], [13.014, 0.197, 8.005], [8.209, 3.245, 11.903], [8.176, 14.526, 12.688], [1.27, 11.419, 2.126], [6.15, 12.626, 3.659], [6.395, 8.382, 4.899], [12.538, 10.807, 8.656], [6.289, 1.21, 8.751], [8.824, 12.263, 1.29], [8.646, 9.49, 11.231], [12.891, 2.936, 14.218], [5.55, 7.138, 8.611], [0.645, 2.518, 6.628], [0.113, 7.481, 2.555], [9.265, 5.984, 8.355], [0.575, 11.173, 5.918], [11.645, 8.079, 13.624], [9.004, 10.774, 5.932], [7.099, 1.47, 1.629], [4.827, 10.282, 1.201], [1.765, 7.982, 7.476], [3.04, 12.705, 13.513]]}}, "structure_as_vasp_had_left_it": {"cubic_cell_side_angstrom": 14.872, "positions_angstrom": {"Ge": [[5.739, 4.543, 9.423], [6.467, 3.85, 0.718], [0.391, 14.079, 8.946], [6.498, 6.621, 3.037], [13.755, 13.304, 0.061], [11.883, 4.446, 12.338], [2.521, 7.682, 3.629], [7.094, 12.07, 7.227], [2.987, 6.563, 9.539], [11.575, 4.624, 8.079], [13.94, 14.817, 1.983], [4.168, 6.476, 2.26], [14.235, 6.28, 4.841], [3.63, 6.948, 14.82], [3.565, 12.84, 1.278], [10.638, 11.748, 14.324], [10.059, 5.971, 12.954], [5.923, 3.245, 13.231], [7.428, 3.532, 7.721], [4.06, 11.688, 4.932], [11.661, 13.96, 13.783], [9.329, 9.605, 13.723], [5.044, 6.492, 6.161], [5.988, 4.234, 5.764], [13.766, 5.797, 11.607], [10.325, 6.55, 4.987], [1.906, 4.098, 4.811], [9.079, 2.753, 5.865], [14.044, 14.125, 4.344], [11.506, 3.141, 6.057], [13.333, 1.314, 5.654], [0.544, 13.114, 13.054], [12.087, 11.264, 11.361], [3.174, 10.06, 3.289], [2.586, 6.457, 5.77]], "Sb": [[6.171, 13.246, 10.989], [10.153, 13.695, 3.293], [4.836, 10.577, 7.27], [12.052, 2.911, 10.11], [13.678, 6.279, 7.894], [0.393, 0.394, 11.412], [10.349, 8.407, 2.854], [1.836, 13.456, 5.016], [6.188, 14.379, 14.704], [3.949, 3.858, 2.038], [11.798, 6.579, 1.168], [4.177, 1.315, 13.642], [9.062, 0.111, 6.061], [0.957, 3.89, 2.101], [2.748, 9.509, 14.244], [8.153, 6.014, 11.074], [0.624, 11.332, 8.809], [8.958, 0.51, 8.958], [2.458, 0.077, 7.443], [11.581, 1.181, 2.342], [6.529, 10.807, 12.549], [4.313, 9.126, 11.796], [2.139, 4.86, 13.964], [6.263, 14.337, 6.008], [5.737, 7.001, 13.15], [9.256, 5.202, 0.521], [12.307, 12.058, 4.368], [10.505, 1.388, 14.587], [4.178, 2.612, 4.599], [8.494, 12.571, 9.444], [4.35, 4.889, 11.855], [11.022, 12.554, 6.94]], "Te": [[12.042, 13.96, 11.233], [8.022, 7.765, 1.159], [12.128, 4.656, 3.923], [3.208, 0.886, 11.015], [12.817, 10.973, 0.783], [1.318, 1.122, 1.406], [0.675, 7.029, 12.988], [12.781, 7.715, 10.156], [14.749, 3.89, 10.066], [12.507, 8.128, 5.917], [3.357, 4.132, 8.251], [3.592, 12.511, 8.928], [14.757, 10.844, 11.941], [7.977, 4.395, 3.945], [12.973, 0.181, 8.002], [8.235, 3.197, 11.904], [8.164, 14.403, 12.693], [1.29, 11.456, 2.122], [6.112, 12.661, 3.658], [6.34, 8.435, 4.932], [12.551, 10.768, 8.642], [6.258, 1.213, 8.755], [8.843, 12.204, 1.308], [8.616, 9.442, 11.149], [12.887, 2.898, 14.179], [5.563, 7.194, 8.67], [0.61, 2.554, 6.607], [0.188, 7.378, 2.489], [9.353, 5.985, 8.347], [0.549, 11.126, 5.918], [11.634, 8.099, 13.567], [8.992, 10.808, 5.881], [7.178, 1.443, 1.635], [4.863, 10.3, 1.18], [1.742, 8.096, 7.635], [3.056, 12.645, 13.467]]}}, "notes_on_the_results": {"why_null": "Values of hse06_gap_between_levels_at_gamma_ev that aren't known to be sound are left out. Values of youngs_modulus_gpa, bulk_modulus_gpa and shear_modulus_gpa that aren't known to be sound are left out."}, "run_times": ["melt and quench on a learned NEP in LAMMPS, and an anneal on PET-MAD-S 1.6, 6 runs (97 to 103 atoms): 1,307 to 1,435 s each on 4 vCPUs (AMD EPYC).", "r²SCAN+rVV10 relaxation in our DFT code, 6 runs (97 to 103 atoms): 100 to 261 s each on 8 vCPUs (AMD EPYC).", "r²SCAN optical spectrum and HSE06 levels in our DFT code, 6 runs (97 to 103 atoms): 104 to 193 s each on 16 vCPUs (AMD EPYC)."]}